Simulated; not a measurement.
{"property": "core-level binding energies and their shifts (XPS)", "surface": "diamond(111), with one H on each top C atom", "species": "What this step leaves on the surface.", "step": "Ligand exchange on a hydrogen-ended face, on diamond(111), with one H on each top C atom: MoO₂Cl₂ binds at C–H and loses Cl as HCl", "equation": "C–H* + MoO₂Cl₂ → C–MoO₂Cl* + HCl", "notation": "A star marks what is bound to the surface.", "molecules": ["MoO₂Cl₂, dichlorodioxomolybdenum", "HCl, hydrogen chloride"], "structure_from": "r²SCAN+rVV10 in our DFT code relaxed it, after a search with a learned potential. In that functional the step's energy is +1.65 eV, where a negative one is downhill. That doesn't show that the step occurs, and the product may have lower forms.", "series": ["Core levels after a step on several surfaces: MoO₂Cl₂ binds at X–H and loses Cl as HCl, changing the surface"], "slab": "The slab was cut from the bulk crystal, with 3 bilayers and an H-capped back. The lowest bilayer and its H are held. Here its cell has 96 C, 31 H, Mo, 2 O and Cl in all, on 0.88 nm², which makes 1.14 of the added species per nm².", "definition": "A binding energy is the energy that takes one electron out of that atom's core shell, with the other electrons relaxed and the nuclei held, as in the main line of an X-ray photoelectron spectrum (XPS). It counts from the clean face's vacuum level, with the substrate's own lines held where they are on the clean face, as spectra are aligned in practice. A measured spectrum counts from the sample's Fermi level, and so lies several eV lower, so it's the distances between the lines here, the substrate's included, that compare with one. A shift is this line less the other, so that a positive one is a higher binding energy. Its initial-state part is the change in the depth of the shell's Kohn–Sham level without a hole, and its final-state part is the rest, which is negative where the hole is better screened. Satellites, multiplets and vibrations are left out.", "method": "Plane-wave PAW DFT in VASP 6.6.1, in r²SCAN, HSE06 and PBEsol, all on that one structure, with a cutoff of 450 eV, real-space projectors, Gaussian smearing of 0.05 eV, a shifted 2×2 mesh, and the Coulomb kernel cut off across the vacuum. The PAW files are C, H, Mo_sv, O and Cl_GW. Each energy is the difference of two self-consistent total energies, with and without the hole (ΔSCF). The hole is spherical and has no spin, and the rest of the core is frozen. The runs have no spin. The electron leaves the slab. Our own classical correction turns the thin slab, with a hole in every cell, into a thick solid with one hole. It treats the hole as a charge in a layered dielectric (after Komsa and Pasquarello, Phys. Rev. Lett. 110, 095505, 2013), whose permittivity is the slab's own answer to a field in r²SCAN. With a hole the bands' fillings are held, with few or no empty bands, so VASP's warnings of too few bands and of their order are expected. The energy is minimised until a step gains under 3 meV, or for at most 16 steps (twice, if those still gain over 30), in PBEsol from the ground state's orbitals, and then in each other functional from the last one's. That aims at the state which grows out of the ground state, though where the hole pulls an empty level down, electrons can drift into it. HSE06 took one point of that mesh, plus r²SCAN's change from there to the whole mesh. Charges are Bader's, from critic2, and count the hole's own. They're only a rough guide to a shift, since a hole makes its atom's basin swell, and the border between two atoms of one element moves easily. So a species' gain of Bader electrons overstates what the hole draws from the slab, most of all where its atom is bonded to the surface. A bond here is a distance within about 0.4 Å of the sum of two covalent radii.", "scale": "", "known_errors": "Our lab check was on bare and ended faces of Si, Ge, diamond and SiC, small organic molecules on Si and Ge, and bare III–V faces. r²SCAN missed 31 measured shifts between two lines of one element in one sample by 0.12 eV on average, or 25% of their mean size (HSE06 by 0.12 eV and PBEsol by 0.14 eV), and by 0.6 at most, and had the right sign in 24 of the 25 of 0.2 eV or more. It missed 6 distances between lines of unlike elements by 0.17 eV on average, or 0.06% (HSE06 by 0.16 eV and PBEsol by 0.24 eV), and by 0.3 at most. In a change of those from one species or surface to another it missed by 0.23 eV, or 25% of the changes' mean size. That met our own marks. It had no case like this one, with such a species on this sort of substrate, so these values' errors may be larger. A transition metal's own line in a compound is less sure: r²SCAN missed 6 measured shifts of Ti, Cr, Fe and Co between gases by 0.45 eV on average, or 18% (HSE06 by 0.30 eV). The scale of Mo is set in a metallic crystal, and carries over to other materials less well. On such scales r²SCAN's binding energies of gases were off from measurements by -0.1 to +0.1 eV for Sn, -1.2 to -0.3 eV for Ti, -1.1 to -0.3 eV for Cr, +0.3 to +0.4 eV for Fe and +0.2 to +0.9 eV for Co (at most 0.3%), and no other element was tested. A distance between such a line and another element's has that error too, and shifts between like compounds should be surer. On the molecules by which we chose the PAW files, r²SCAN's shifts differed on average from those of all-electron PySCF, whose whole core relaxes, by 0.17 eV for Mo (3%; 4 molecules; 0.04 eV in the final-state part alone), 0.09 eV for Cl (3%; 7 molecules; 0.03 eV in the final-state part alone), 0.03 eV for O (2%; 8 molecules; 0.05 eV in the final-state part alone) and 0.05 eV for C (1%; 10 molecules; 0.03 eV in the final-state part alone). In tests on a few insulators and semiconductors, a line moved by 0.03 eV on average and 0.16 at most with the holes twice as far apart, at the same coverage (21 holes, in PBEsol); by 0.03 eV on average and 0.10 at most with a thicker slab (9 holes, in PBEsol); by 0.01 eV on average and 0.08 at most with a finer k-mesh (15 holes, in PBEsol); by 0.03 eV on average and 0.13 at most with a cutoff of 600 eV and exact projectors (9 holes, in r²SCAN). No shift of a surface species from a free molecule was checked against measurements, and such a one also has the error of the face's vacuum level. The lines are for this coverage, and include the field of the species in the other cells. In three PBEsol tests outside metals, a quarter of the coverage moved a line by 0.14 to 0.37 eV, or 14 to 27% of the species' change to the vacuum level. A line also depends on its structure: bonds 0.02 Å shorter moved one molecule's Hf 4f by 0.22 eV.", "substrate": {"about": "Its own lines are of a hole on one atom near the clean slab's middle, which is only 2 Å under its outermost atoms, moved by their initial-state shifts to the mean of that element's atoms there.", "binding_energy_eV": {"C 1s": {"r²SCAN": 288.2, "HSE06": 288.22, "PBEsol": 288.37}}, "electronic_permittivity_in_the_slab's_middle_in_r²SCAN": 6.5, "change_of_the_vacuum_level_from_the_clean_face's_in_r²SCAN_eV": 1.03}, "lines": [{"line": "Mo 3d5/2", "atom": "Mo1", "which_is": "Mo in ClMoO2, bonded to 2 O and Cl, and to C of the surface", "atoms_like_it_with_itself": 1, "bond_lengths_ang": {"O": [1.68, 1.68], "Cl": [2.29], "surface C": [2.25]}, "height_over_the_clean_face's_outermost_heavy_atom_ang": 2.3, "rerun": "So r²SCAN and HSE06 were run again from r²SCAN's own ground state, which stops sooner, with less of that transfer, and those are the values here. Where a transfer is real, the first value may be the better one. PBEsol's correction for the images takes the new dipole too. At first r²SCAN gave 235.17 eV.", "doubt": "Its energy was slow to settle, probably as electrons drifted into a level that the hole pulls down. So every functional's value may include some or all of that transfer, and a measured line may be split, or lie higher. The functionals differ by over 1 eV, which is far more than usual.", "binding_energy_eV": {"r²SCAN": 235.51, "HSE06": 236.17, "PBEsol": 235.14}, "shifts": [{"from": "free MoO2Cl2's Mo bonded to 2 O and 2 Cl", "eV": {"r²SCAN": -4.11, "HSE06": -4.1, "PBEsol": -4.0}, "initial-state_part_in_r²SCAN_eV": -1.68, "final-state_part_in_r²SCAN_eV": -2.43}], "in_r²SCAN": {"bader_charge_without_and_with_the_hole_e": [2.29, 1.94], "species'_gain_of_bader_electrons_with_the_hole": 0.69, "correction_for_the_hole's_images_already_included_eV": 2.81}}, {"line": "Cl 2p3/2", "atom": "Cl2", "which_is": "Cl in ClMoO2, bonded to Mo", "atoms_like_it_with_itself": 1, "bond_lengths_ang": {"Mo": [2.29]}, "height_over_the_clean_face's_outermost_heavy_atom_ang": 3.4, "doubt": "Its energy was slow to settle, probably as electrons drifted into a level that the hole pulls down. So every functional's value may include some or all of that transfer, and a measured line may be split, or lie higher. ", "binding_energy_eV": {"r²SCAN": 203.43, "HSE06": 203.5, "PBEsol": 203.55}, "shifts": [{"from": "free MoO2Cl2's Cl bonded to Mo", "eV": {"r²SCAN": -3.12, "HSE06": -3.09, "PBEsol": -3.02}, "initial-state_part_in_r²SCAN_eV": -1.45, "final-state_part_in_r²SCAN_eV": -1.67}], "in_r²SCAN": {"bader_charge_without_and_with_the_hole_e": [-0.53, 0.1], "species'_gain_of_bader_electrons_with_the_hole": 0.39, "correction_for_the_hole's_images_already_included_eV": 3.14}}, {"line": "O 1s", "atom": "O3", "which_is": "O in ClMoO2, bonded to Mo", "atoms_like_it_with_itself": 2, "bond_lengths_ang": {"Mo": [1.68]}, "height_over_the_clean_face's_outermost_heavy_atom_ang": 2.8, "doubt": "Its energy was slow to settle, probably as electrons drifted into a level that the hole pulls down. So every functional's value may include some or all of that transfer, and a measured line may be split, or lie higher. ", "binding_energy_eV": {"r²SCAN": 534.96, "HSE06": 535.11, "PBEsol": 535.19}, "shifts": [{"from": "free MoO2Cl2's O bonded to Mo", "eV": {"r²SCAN": -3.44, "HSE06": -3.33, "PBEsol": -3.27}, "initial-state_part_in_r²SCAN_eV": -1.32, "final-state_part_in_r²SCAN_eV": -2.12}], "in_r²SCAN": {"bader_charge_without_and_with_the_hole_e": [-0.79, -0.54], "species'_gain_of_bader_electrons_with_the_hole": 0.53, "correction_for_the_hole's_images_already_included_eV": 2.88}}, {"line": "C 1s", "atom": "C4", "which_is": "surface C bonded to 3 C, and to Mo of the species", "atoms_like_it_with_itself": 1, "bond_lengths_ang": {"C": [1.54, 1.54, 1.54], "species Mo": [2.25]}, "height_over_the_clean_face's_outermost_heavy_atom_ang": 0.1, "binding_energy_eV": {"r²SCAN": 287.98, "HSE06": 288.11, "PBEsol": 288.19}, "shifts": [{"from": "the substrate's own line", "eV": {"r²SCAN": -0.22, "HSE06": -0.12, "PBEsol": -0.19}, "initial-state_part_in_r²SCAN_eV": 0.17, "final-state_part_in_r²SCAN_eV": -0.39}], "in_r²SCAN": {"bader_charge_without_and_with_the_hole_e": [-0.32, -1.09], "correction_for_the_hole's_images_already_included_eV": 2.81}}], "agreement_of_the_functionals": {"shifts_whose_sign_they_agree_on": 4, "shifts_whose_sign_they_disagree_on": 0, "their_mean_span": "0.12 eV, or 4% of the shifts' mean size"}, "clean_face's_top_atoms'_binding_energies_in_r²SCAN_eV": ["C bonded to H and 3 C, 0.0 Å deep: 288.34", "C bonded to 4 C, 0.5 Å deep: 288.39"], "structure": {"about": "In Å, with z along the outward normal. The atoms with lines are numbered, and the rest of the species and the slab's nearest atoms follow.", "cell_ang": [[10.062, 0.0, 0.0], [-5.031, 8.714, 0.0], [0.0, 0.0, 20.0]], "atoms": ["Mo1 0.00 0.00 0.00", "Cl2 0.01 1.99 1.12", "O3 1.34 -0.86 0.53", "C4 0.00 -0.22 -2.24", "O -1.35 -0.85 0.53", "C 0.00 -1.68 -2.74", "C -1.26 0.50 -2.76", "C 1.26 0.50 -2.76", "H -2.58 -0.23 -1.20", "H 2.57 -0.23 -1.20", "H 1.29 -2.45 -1.19", "H -1.29 -2.45 -1.19", "C 1.26 1.96 -2.30", "C -1.26 1.96 -2.30", "C 1.25 0.50 -4.32", "C 0.00 -1.67 -4.31", "C -1.26 0.50 -4.32", "C 2.53 -0.22 -2.29", "C -1.26 -2.41 -2.28", "C -2.53 -0.22 -2.29", "C 1.26 -2.41 -2.28", "H 1.29 2.00 -1.19", "H -1.29 2.00 -1.19", "C 0.00 2.68 -2.78", "C -2.52 -1.68 -2.78", "C 2.52 -1.68 -2.78", "C -1.26 -0.95 -4.83", "C 1.26 -0.95 -4.83", "C 0.00 1.23 -4.83"]}, "run_times": ["the ground state of a slab in VASP, in PBEsol and then r²SCAN, with its answer to a field (131 atoms): 368 s on 16 vCPUs (Intel Xeon).", "the ground state of a slab in VASP, in PBEsol and then r²SCAN and then HSE06 (131 atoms): 885 s on 16 vCPUs (AMD EPYC).", "a core hole of a slab in VASP, in PBEsol and then r²SCAN, 4 runs (131 atoms): 193 to 507 s each on 16 vCPUs (AMD EPYC, Intel Xeon).", "a core hole of a slab in VASP, in PBEsol and then r²SCAN and then HSE06, 4 runs (131 atoms): 464 to 609 s each on 16 vCPUs (AMD EPYC, Intel Xeon).", "a core hole of a slab in VASP, in r²SCAN, 3 runs (131 atoms): 231 to 459 s each on 16 vCPUs (AMD EPYC).", "a core hole of a slab in VASP, in r²SCAN and then HSE06, 3 runs (131 atoms): 533 to 543 s each on 16 vCPUs (AMD EPYC)."]}